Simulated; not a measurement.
{"formula": "Cs2CaCl4", "space_group": "I4/mmm", "property": "orbital make-up of the electronic states", "method": {"name": "r²SCAN+rVV10, with Löwdin's projections of the states", "program": "our DFT code", "known_error": "In our tests on 61 crystals, our DFT code and VASP agreed within 0.05 eV on a centre and 1 point on a share nine times in ten, but another choice of orbitals often changes a share by 10 to 60% of itself, and typically moves a centre by 0.1 eV, or by 0.3 for an early metal's d and 0.7 for a metal's p."}, "notes": ["Our DFT code projects the states on free atoms' orbitals, made orthogonal by Löwdin's method, and our own script averages over energy, so counts and shares are approximate.", "A shell's centre is the mean energy of the middle 80% of its filled states, over all its element's atoms, and its marks are the means around their 10% and 90% points. Its count includes its share of the bonds, so a formally empty shell has one too.", "Energies are from the valence-band top, and states are counted down to −17 eV. A shell may have gaps between its marks, so its centre is a mean and needn't be a level. Weight in a distant band can pull a mark far out, and the centre too.", "The shares of the highest filled and the lowest empty state are means over any states that are degenerate with them. Those within 0.3 eV can differ, since a flatter band nearby can outweigh that state.", "The empty d shell of Ca is projected on for the shares, and not for the counts.", "The empty d shell of Cs isn't projected on, so the other atoms' shares take in part of that weight.", "The d shell of Ca is wide enough to take in part of the neighbours' states, so its weight in the filled states can be too high.", "These states are calculated without spin–orbit coupling, which would split Cs 5p.", "The remaining notes are on the crystal's structure and ground state.", "The gap of a halide in r²SCAN+rVV10 is typically 25 to 35% too narrow, by our tests."], "caution": "Some of these results are doubtful; see the notes after them.", "values": {"filled_shells": {"Cs 5p": {"electrons_per_atom": 6.0, "centre_eV": -5.87, "lower_mark_eV": -6.0, "upper_mark_eV": -5.8}, "Cl 3p": {"electrons_per_atom": 5.8, "centre_eV": -0.79, "lower_mark_eV": -1.8, "upper_mark_eV": -0.1}}, "shares_within_0.3_eV_of_the_valence_band_top_percent": {"Cl 3p": 98, "the rest": 2}, "shares_within_0.3_eV_of_the_conduction_band_bottom_percent": {"Ca 3d": 3, "Cl 3p": 1, "the rest": 96}, "shares_of_the_highest_filled_state_percent": {"Cl 3p": 99, "the rest": 1}, "shares_of_the_lowest_empty_state_percent": {"Ca 3d": 1, "the rest": 99}}, "structure": {"cell": {"a": 5.329, "c": 17.151}, "sites": [["Cs", "4e", 0, 0, 0.3568], ["Ca", "2a", 0, 0, 0], ["Cl", "4c", 0, 0.5, 0], ["Cl", "4e", 0, 0, 0.1584]], "relaxed_in": "r²SCAN+rVV10", "starting_structure": "a calculated one from the Materials Project"}, "ground_state": {"method": "r²SCAN+rVV10", "program": "our DFT code", "energy_above_hull_meV_per_atom": 7, "magnetic_order": "none"}, "notes_on_the_results": {"notes": ["The highest energy at which Cs 5p holds most of the states is −5.75 eV, and the next band begins 3.15 eV above that.", "The rest of the states lies in shells that aren't named, such as most elements' outer s, or in no orbital, as between the atoms. At the conduction-band bottom it is so large that the named shells are a poor description. Most metals' empty p shells aren't projected on, so their neighbours' counts and shares take in part of that weight."]}, "run_times": {"this_property": ["Our DFT code, r²SCAN+rVV10 single point with density of states, 2 runs (7 atoms, 5×5×5 k-mesh, 11×11×11 k-mesh for the density of states): 20 to 21 s each on 16 vCPUs (Intel Xeon).", "Of these, the runs added for the analysis of the shells (methods run: r²SCAN+rVV10) used 5.3 vCPU-minutes.", "Of these, the runs added for the analysis of the band edges (methods run: r²SCAN+rVV10) used 5.6 vCPU-minutes.", "A calculation may also rest on runs that weren't added for it."]}}